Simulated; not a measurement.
{"material": "amorphous SiO₂/largely crystalline HfO₂ with an oxide layer of 50% Be and 50% Ce", "family": "dipole layers between amorphous silica and largely crystalline hafnia", "design": {"dopant": "Be", "codopant": "Ce", "share": 50}, "added_cations_1e14_per_cm2": {"Be": 3.63, "Ce": 3.63}, "method": "Learned potentials made this structure. NEP89 quenched the two films, and PET-MAD relaxed them, and then, with every mass set to 25 u, melted the middle of the stack at 5000 K, held it at 3200 K for 4.5 ps, cooled it to 1400 K in 9 ps and then to 100 K, and relaxed it. r²SCAN at 500 eV (PAW, Γ point, dipole correction) then relaxed it for up to 12 steps, towards 0.12 eV/Å. Atoms tagged 0 stayed where the potentials put them, and those tagged 2 moved as one body. The undoped stacks' and crystalline oxides' values were calculated beforehand in the DFT code, with the same PAW files. A threshold shift is the vacuum step of a blank, which is the same stack with a layer of HfO₂, less this stack's.", "check_against_measurements": "This method missed its check: for six elements, differences between mean shifts were 0.32 V off, where 0.25 was allowed and predicting no change gives 0.44. That supports a large change's direction, and not its size. The other quantities are unchecked. No measured shift was compared for Be. No measured shift was compared for Ce.", "limits": "There is no silicon channel, gate metal or fixed charge, and the layer was put at the interface by hand. The potentials have no explicit long-range electrostatics. PET-MAD's energies favour large dipoles more than r²SCAN's do, so it probably exaggerates differences between layers. The slab's free faces can set its gap. The melt's height is fixed by an assumed volume for each oxide, which the added thickness mostly repeats.", "note": "This is one small glass. Its step scatters from glass to glass by 0.6 to 1.2 V, depending on the layer, so only the mean of many is a prediction. A state's shares are as the DFT code divides it among the atoms, and another division would give other shares.", "zero_of_the_shifts": "The blank only adds HfO₂ to HfO₂, which should shift nothing, yet its vacuum step lies 0.26 ± 0.05 V from that of the stack with no layer, for an unknown cause. So the zero of these shifts is unsure by about that much, and those from the blank were mostly more negative than the measured ones.", "threshold_shift_of_all_cells_V": {"mean": -0.338, "standard_error": 0.061, "cells": 125, "mean_from_the_stack_with_no_layer": -0.088}, "r2SCAN": {"vacuum_step_hafnia_less_silica_eV": -1.716, "slab_gap_eV": 1.383, "highest_filled_state_shares": {"O": 0.94, "Si": 0.03, "Hf": 0.0, "Ce": 0.02, "Be": 0.01}, "lowest_empty_state_shares": {"O": 0.03, "Si": 0.0, "Hf": 0.0, "Ce": 0.97, "Be": 0.0}, "threshold_shift_V": 0.039, "largest_force_left_eV_per_angstrom": 0.115, "dopants": {"Be": {"effective_coordination_number": 3.14, "oxygen_bond_angstrom": 1.561, "share_of_its_oxygens_on_Si": 0.46, "share_of_its_oxygens_on_Hf": 0.46}, "Ce": {"effective_coordination_number": 4.3, "oxygen_bond_angstrom": 2.197, "share_of_its_oxygens_on_Si": 0.68, "share_of_its_oxygens_on_Hf": 0.32}}, "Si_O_Si_bridges": 37, "oxygens_on_one_Si": 22, "O_O_bonds": 0}, "structure_from_the_learned_potentials": {"cell_angstrom": [10.5, 10.5, 29.0], "elements": "O O O O Si O O Si Si Si O O Si O O O O Si Si O O O O O Si Si O Si O O O O O Si Si Si O Si Si Si Si O O O O O O Si O O O O O O O O O O Si Si Si O O Si O O Si O O O Si O O O Hf O O Hf O O O Hf O O Hf O Hf Hf O O O O Hf Hf Hf O O O Hf Hf O O O O O O O Hf Hf Hf Hf O O Hf Hf O O O O Hf O O Hf Hf O Hf O Hf O O O Hf O O O O O O Hf O O O O O Ce Be O Be O O O O O O O O O Be Ce O O Ce Be Ce", "tags": "01001011111001110110111010011010100000000111001001101010000100000110111021211212122221222112111221122222221111111222111112112112121212122222121111111111111111111111", "positions_angstrom": [[6.782, 2.084, 7.694], [0.537, 4.862, 13.495], [2.41, 1.189, 8.491], [6.141, 0.869, 5.454], [6.405, 10.146, 13.758], [6.708, 7.78, 6.722], [4.694, 8.019, 11.775], [8.792, 9.266, 12.337], [9.931, 4.868, 9.954], [10.204, 9.126, 16.282], [0.437, 1.989, 18.28], [4.824, 8.987, 5.575], [7.979, 6.825, 7.14], [7.291, 0.87, 14.46], [4.756, 5.898, 10.283], [0.747, 4.45, 10.832], [10.348, 5.186, 8.376], [2.333, 0.463, 9.971], [8.442, 7.491, 10.062], [9.706, 1.882, 8.096], [1.167, 0.804, 10.97], [8.811, 8.302, 16.291], [8.769, 3.767, 10.385], [5.014, 4.557, 7.891], [4.791, 2.131, 10.643], [10.426, 5.354, 6.76], [1.465, 5.712, 6.308], [0.871, 1.002, 15.17], [2.203, 9.383, 9.497], [2.702, 5.34, 8.586], [2.442, 3.291, 12.589], [10.083, 3.88, 6.204], [1.495, 0.857, 13.711], [9.359, 0.531, 8.93], [7.016, 2.098, 6.081], [4.957, 0.007, 6.182], [5.346, 5.989, 5.632], [6.513, 0.741, 8.551], [1.21, 9.049, 8.214], [5.143, 7.518, 6.242], [9.977, 2.309, 6.55], [6.878, 7.367, 10.409], [2.253, 7.445, 13.06], [0.379, 2.504, 15.596], [9.336, 6.486, 6.265], [7.905, 10.429, 8.569], [3.708, 0.915, 10.758], [2.366, 6.455, 7.459], [0.948, 1.643, 6.215], [4.863, 0.124, 13.674], [6.118, 1.392, 9.991], [7.331, 5.355, 7.33], [9.029, 8.808, 10.787], [8.602, 1.874, 5.741], [4.12, 3.403, 9.904], [1.222, 7.476, 8.004], [6.362, 3.542, 5.681], [3.753, 7.246, 7.105], [2.174, 0.802, 6.895], [5.65, 6.823, 11.293], [5.979, 4.816, 6.61], [10.334, 9.829, 8.489], [5.356, 10.391, 7.78], [4.13, 4.898, 9.207], [1.809, 9.721, 6.867], [5.342, 2.518, 12.121], [6.69, 1.615, 15.788], [3.577, 0.885, 6.074], [9.067, 1.049, 10.432], [6.27, 6.066, 12.602], [0.912, 3.795, 12.325], [8.545, 7.534, 8.46], [7.583, 5.645, 21.72], [8.874, 0.87, 19.756], [2.331, 6.764, 22.016], [2.989, 6.267, 16.005], [8.237, 4.897, 17.647], [9.333, 1.513, 22.018], [3.278, 3.134, 15.688], [7.581, 8.171, 21.528], [5.906, 1.401, 19.878], [4.081, 4.18, 23.116], [4.073, 2.924, 21.533], [5.831, 8.137, 23.479], [2.331, 1.515, 22.018], [3.536, 1.609, 18.275], [5.833, 6.763, 22.011], [4.08, 9.43, 23.114], [2.334, 5.33, 23.546], [8.838, 7.892, 13.248], [4.282, 6.485, 18.043], [0.578, 8.171, 21.53], [7.072, 10.314, 19.682], [1.964, 2.743, 17.269], [4.632, 3.08, 19.31], [5.834, 5.329, 23.54], [0.579, 2.921, 21.535], [5.777, 6.922, 19.973], [9.348, 3.988, 15.969], [5.832, 1.513, 22.016], [9.332, 2.886, 23.488], [2.329, 8.137, 23.486], [5.831, 0.077, 23.543], [2.332, 0.079, 23.544], [4.081, 0.398, 21.724], [7.581, 2.921, 21.532], [5.694, 0.492, 16.531], [3.709, 10.351, 17.319], [2.283, 5.78, 17.86], [9.367, 0.969, 17.854], [4.194, 7.97, 19.458], [0.904, 8.532, 15.453], [8.04, 2.158, 16.651], [0.581, 9.426, 23.115], [7.582, 9.425, 23.113], [9.332, 0.076, 23.544], [5.957, 4.386, 19.819], [2.313, 6.937, 19.813], [0.735, 7.108, 17.757], [6.229, 5.58, 18.294], [7.724, 10.125, 17.835], [7.582, 0.396, 21.726], [9.13, 6.698, 17.71], [6.512, 8.775, 16.726], [9.331, 8.134, 23.482], [0.779, 8.316, 19.376], [7.301, 7.401, 18.082], [7.583, 4.179, 23.113], [4.432, 8.606, 16.519], [9.331, 5.328, 23.542], [6.604, 8.833, 14.706], [0.582, 4.178, 23.119], [2.136, 0.686, 16.228], [5.83, 2.888, 23.484], [9.61, 7.183, 19.69], [0.582, 0.394, 21.725], [0.584, 5.643, 21.726], [2.33, 2.888, 23.49], [9.334, 6.762, 22.013], [4.073, 8.173, 21.53], [5.719, 2.76, 15.193], [4.081, 5.647, 21.725], [5.987, 6.595, 16.068], [9.723, 10.497, 12.755], [1.239, 6.556, 14.585], [4.719, 3.43, 16.131], [10.033, 0.178, 15.74], [0.489, 0.886, 12.363], [5.376, 9.46, 18.764], [5.236, 3.899, 17.49], [8.184, 4.242, 14.454], [0.923, 4.535, 17.014], [9.336, 6.249, 10.564], [10.414, 9.569, 17.906], [2.83, 4.02, 18.75], [10.337, 2.542, 12.481], [2.652, 9.313, 18.737], [3.388, 7.94, 12.346], [8.262, 2.27, 11.798], [9.612, 5.983, 15.734], [7.237, 9.901, 12.382], [7.564, 6.433, 14.253], [4.4, 6.982, 16.365], [3.749, 1.996, 13.627]]}, "structure_after_r2SCAN": {"cell_angstrom": [10.5, 10.5, 29.0], "elements": "O O O O Si O O Si Si Si O O Si O O O O Si Si O O O O O Si Si O Si O O O O O Si Si Si O Si Si Si Si O O O O O O Si O O O O O O O O O O Si Si Si O O Si O O Si O O O Si O O O Hf O O Hf O O O Hf O O Hf O Hf Hf O O O O Hf Hf Hf O O O Hf Hf O O O O O O O Hf Hf Hf Hf O O Hf Hf O O O O Hf O O Hf Hf O Hf O Hf O O O Hf O O O O O O Hf O O O O O Ce Be O Be O O O O O O O O O Be Ce O O Ce Be Ce", "tags": "01001011111001110110111010011010100000000111001001101010000100000110111021211212122221222112111221122222221111111222111112112112121212122222121111111111111111111111", "positions_angstrom": [[6.782, 2.084, 7.694], [0.495, 4.96, 13.432], [2.41, 1.189, 8.491], [6.141, 0.869, 5.454], [6.326, 10.277, 13.607], [6.708, 7.78, 6.722], [4.587, 8.126, 11.605], [8.749, 9.356, 12.274], [9.889, 4.899, 9.93], [10.077, 9.334, 16.148], [0.254, 2.249, 18.098], [4.824, 8.987, 5.575], [7.979, 6.825, 7.14], [7.178, 1.056, 14.264], [4.759, 5.911, 10.261], [0.711, 4.496, 10.787], [10.348, 5.186, 8.376], [2.305, 0.478, 9.96], [8.426, 7.523, 10.054], [9.706, 1.882, 8.096], [1.104, 0.834, 10.905], [8.699, 8.494, 16.171], [8.717, 3.81, 10.345], [5.014, 4.557, 7.891], [4.763, 2.139, 10.617], [10.426, 5.354, 6.76], [1.465, 5.712, 6.308], [0.747, 1.165, 15.035], [2.199, 9.386, 9.511], [2.702, 5.34, 8.586], [2.395, 3.368, 12.497], [10.083, 3.88, 6.204], [1.43, 0.963, 13.612], [9.359, 0.531, 8.93], [7.016, 2.098, 6.081], [4.957, 0.007, 6.182], [5.346, 5.989, 5.632], [6.513, 0.741, 8.551], [1.21, 9.049, 8.214], [5.143, 7.518, 6.242], [9.977, 2.309, 6.55], [6.856, 7.435, 10.395], [2.027, 7.685, 12.739], [0.278, 2.684, 15.407], [9.336, 6.486, 6.265], [7.905, 10.429, 8.569], [3.663, 0.944, 10.771], [2.366, 6.455, 7.459], [0.948, 1.643, 6.215], [4.777, 0.203, 13.506], [6.087, 1.389, 9.982], [7.331, 5.355, 7.33], [9.031, 8.849, 10.751], [8.602, 1.874, 5.741], [4.091, 3.404, 9.881], [1.222, 7.476, 8.004], [6.362, 3.542, 5.681], [3.753, 7.246, 7.105], [2.174, 0.802, 6.895], [5.582, 6.926, 11.229], [5.979, 4.816, 6.61], [10.334, 9.829, 8.489], [5.356, 10.391, 7.78], [4.13, 4.898, 9.207], [1.809, 9.721, 6.867], [5.318, 2.572, 12.075], [6.585, 1.805, 15.604], [3.577, 0.885, 6.074], [9.032, 1.093, 10.412], [6.146, 6.217, 12.584], [0.86, 3.867, 12.282], [8.545, 7.534, 8.46], [7.393, 5.92, 21.53], [8.709, 1.091, 19.602], [2.141, 7.039, 21.826], [2.795, 6.528, 15.776], [8.073, 5.1, 17.438], [9.143, 1.787, 21.828], [3.17, 3.276, 15.539], [7.391, 8.446, 21.338], [5.733, 1.64, 19.696], [3.891, 4.455, 22.926], [3.883, 3.199, 21.343], [5.642, 8.412, 23.289], [2.141, 1.79, 21.828], [3.384, 1.827, 18.12], [5.643, 7.038, 21.821], [3.89, 9.704, 22.924], [2.144, 5.605, 23.356], [8.812, 8.005, 13.209], [4.105, 6.698, 17.843], [0.388, 8.445, 21.34], [6.9, 10.534, 19.531], [1.818, 2.947, 17.107], [4.465, 3.315, 19.139], [5.644, 5.603, 23.35], [0.389, 3.196, 21.345], [5.601, 7.174, 19.785], [9.274, 4.174, 15.808], [5.642, 1.788, 21.826], [9.142, 3.16, 23.298], [2.139, 8.412, 23.296], [5.641, 0.352, 23.353], [2.142, 0.354, 23.354], [3.891, 0.673, 21.534], [7.391, 3.196, 21.342], [5.577, 0.695, 16.336], [3.564, 10.564, 17.188], [2.106, 6.008, 17.629], [9.21, 1.178, 17.709], [4.011, 8.179, 19.271], [0.798, 8.773, 15.323], [7.92, 2.35, 16.461], [0.391, 9.701, 22.925], [7.392, 9.7, 22.923], [9.142, 0.35, 23.354], [5.763, 4.639, 19.654], [2.142, 7.16, 19.629], [0.556, 7.325, 17.589], [6.052, 5.795, 18.109], [7.571, 10.33, 17.696], [7.392, 0.671, 21.536], [8.975, 6.889, 17.564], [6.359, 8.985, 16.598], [9.141, 8.409, 23.292], [0.622, 8.537, 19.207], [7.141, 7.597, 17.915], [7.393, 4.454, 22.923], [4.288, 8.821, 16.366], [9.141, 5.603, 23.352], [6.542, 9.002, 14.588], [0.392, 4.452, 22.929], [1.982, 0.874, 16.12], [5.641, 3.163, 23.294], [9.435, 7.414, 19.525], [0.392, 0.669, 21.535], [0.394, 5.918, 21.536], [2.14, 3.163, 23.3], [9.144, 7.037, 21.823], [3.883, 8.448, 21.34], [5.612, 2.952, 15.019], [3.891, 5.922, 21.535], [5.811, 6.784, 15.898], [9.655, 10.595, 12.711], [1.042, 6.844, 14.323], [4.602, 3.604, 15.967], [9.881, 0.379, 15.593], [0.429, 0.967, 12.29], [5.199, 9.7, 18.605], [5.104, 4.098, 17.311], [8.11, 4.402, 14.29], [0.768, 4.739, 16.807], [9.3, 6.273, 10.574], [10.276, 9.802, 17.762], [2.676, 4.258, 18.535], [10.286, 2.622, 12.423], [2.476, 9.53, 18.567], [3.215, 8.1, 12.035], [8.192, 2.312, 11.762], [9.474, 6.179, 15.559], [7.19, 9.986, 12.258], [7.446, 6.581, 14.206], [4.224, 7.201, 16.186], [3.678, 2.097, 13.56]]}, "run_times": ["melt and quench of 2 cells with the learned potential PET-MAD, 64 runs (164 atoms): 2,115 to 5,025 s each on 4 vCPUs (AMD EPYC, Intel Xeon).", "r²SCAN relaxation, 128 runs (164 atoms): 393 to 2,494 s each on 16 vCPUs (AMD EPYC, Intel Xeon).", "HSE06 single point, 4 runs (164 atoms): 397 to 763 s each on 16 vCPUs (AMD EPYC)."]}